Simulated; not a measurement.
{"what": "The passage of one Sc atom through monolayer 1T-TiS₂ with one S vacancy in the upper face.", "series": ["Metals through monolayer 1T-TiS₂ with one S vacancy in the upper face (the metal changes)", "Sc through openings in monolayer 1T-TiS₂ (the opening changes)", "Sc through sheets with one chalcogen vacancy in the upper face (the sheet changes)"], "method": "Plane-wave PAW DFT in our DFT code, with a smooth cutoff about 360 eV, Gaussian smearing of 0.05 eV, a dipole correction and a search for lower electronic states at each minimum and top. Structures, and every value that names no other method, are from r²SCAN+rVV10 on a shifted 2×2 k-mesh, at its own lattice constant. The values of HSE06+rVV10, rev-vdW-DF2, RPBE are single points at those structures, and not their own minima or saddles. HSE06's rVV10 has our DFT code's own fitted damping. RPBE has no dispersion. Each value under energies includes the change that r²SCAN+rVV10 gave on a shifted 4×4 k-mesh. The periodic cell is neutral, with one guest, and the sheet free-standing, with no substrate, metal film or field. Energies are static, with no zero-point or thermal terms, and with collinear spin and no spin–orbit coupling.", "search": "The learned potential PET-MAD-S 1.6 proposed the structures: it dropped the atom on up to ten spots of each face (or of one, where they're alike) and put it at 16 random places in the sheet, all within 2.6 Å of the defect's middle, and relaxed 9 ways through, of which 3 had their minima relaxed in DFT. The minima and tops given here were then relaxed in r²SCAN+rVV10, with every atom free and the cell fixed, the tops by a climbing elastic band. The atom was also dropped into the widest channel in r²SCAN+rVV10 itself. The path is the lowest over all those hops, which may be joined through copies by symmetry. Hops that looked far lower than the highest weren't climbed. No path was tried on which the atom stays behind in place of one of the sheet's, so a lower route may exist.", "lab_check": "The barriers are unchecked, as we found no measured one for a metal's passage through a known opening. Against related measurements, mostly on supported sheets or bulk crystals, r²SCAN+rVV10 missed two of our marks. Taking a top under the free atom's energy plus 0.3 eV as passable, it gave 4 of 5 reported outcomes (3 of them inferred with DFT's help), but not the only one that was blocked, Au at bilayer silica. For K on graphene it gave a binding 46% (0.46 eV) stronger, and a height just over 7% lower, than those on graphite, against marks of 25% and 7%. It met our marks on 6 bond lengths in graphene's holes (1.2% off on average; 4 are EXAFS fits of N-doped carbon powders) and on adatoms' sites and magnetism (5 of 6 right, but not Co's site).", "known_errors": "The search can miss a lower path or minimum. A second one, with other random starts and twice the effort, moved 5 of 58 random cases' barriers by over 0.1 eV: one down by 0.4 eV (53%), and four up by 8 to 14%. Another learned potential led DFT to a barrier over 0.1 eV lower in 2 of 27 (by 4 to 5%), and to such a deeper minimum in 1 of 28 (by 7% of its binding). Cells about twice as large moved 10 barriers by 0.05 eV on average (1.5% of their mean, but 45% of the smallest), and their binding energies by up to 7%, though the cases that depend most on the k-mesh weren't among them. In 4 cases VASP, on the same structures, differed by up to 0.02 eV in the barrier (at most 8%) and up to 0.13 eV in the binding energy (29% of that one).", "definitions": "A minimum counts if the guest has pulled none of the sheet's atoms from its place and lies within 3.4 Å of the defect's axis, or else only where no other was found. A landing is the lowest such one that an atom dropped from that side relaxed into, which can lie within the sheet, or at which the proposed paths stopped at over 1.9 Å from the middle on that side, if the way from there has the same top. A barrier is the path's top over that landing, so it leaves out the energy to get away again afterwards. The binding energy is the free atom's and the empty sheet's, less that of the deepest minimum that counts, which needn't lie on the path. A height is over the sheet's middle plane, as that lies about the atom. The solid metal is hcp Sc.", "empty_sheet": {"cell": "Ti16S31", "unstrained_lattice_constant_A": 3.411, "faces_are_alike": false, "widest_straight_channel_radius_to_the_nuclei_A": 1.9, "cell_moment_muB": {"r²SCAN+rVV10": 1.98, "HSE06+rVV10": 2.0, "rev-vdW-DF2": 1.12, "RPBE": 1.4}, "work_function_of_the_upper_face_eV": 5.68, "about": "This is the lowest form that was found from starts near the plain cut. One whose atoms have hopped to other sites could be lower.", "largest_move_as_the_opening_relaxed_A": 0.4}, "free_atom_moment_muB": {"r²SCAN+rVV10": 1.0, "HSE06+rVV10": 1.0, "rev-vdW-DF2": 1.0, "RPBE": 1.0}, "outcome": "A trap lies on the path, out of which the atom has to climb about 2.0 eV in r²SCAN+rVV10, more than the barrier from above.", "energies": {"barrier_from_above_eV": {"r²SCAN+rVV10": 1.44, "HSE06+rVV10": 1.3, "rev-vdW-DF2": 1.41, "RPBE": 1.17}, "barrier_from_below_eV": {"r²SCAN+rVV10": 1.85, "HSE06+rVV10": 1.82, "rev-vdW-DF2": 1.74, "RPBE": 1.44}, "binding_energy_eV": {"r²SCAN+rVV10": 5.77, "HSE06+rVV10": 5.42, "rev-vdW-DF2": 5.67, "RPBE": 5.12}, "top_over_the_free_atom_eV": {"r²SCAN+rVV10": -3.92, "HSE06+rVV10": -3.6, "rev-vdW-DF2": -3.93, "RPBE": -3.68}, "deepest_minimum_over_the_solid_metal_eV": {"r²SCAN+rVV10": -1.58}, "top_over_the_solid_metal_eV": {"r²SCAN+rVV10": 0.27}, "deepest_minimum_over_an_adatom_on_the_perfect_sheet_eV": {"r²SCAN+rVV10": 0.4, "HSE06+rVV10": 0.05, "rev-vdW-DF2": 0.43, "RPBE": 0.42}, "top_over_an_adatom_on_the_perfect_sheet_eV": {"r²SCAN+rVV10": 2.25, "HSE06+rVV10": 1.88, "rev-vdW-DF2": 2.17, "RPBE": 1.86}}, "landing_from_above": {"nearest_neighbours_A": {"S": [2.3, 2.44, 2.58, 2.61], "Ti": [3.15, 3.26, 3.33]}, "guest_hirshfeld_moment_muB": 0.1, "guest_bader_charge_e": 1.74, "sheet_bonds_opened": ["S–Ti from 2.37 to 4.15 Å"], "sheet_bonds_made": ["S–Ti from 3.97 to 2.83 Å"], "largest_move_of_a_sheet_atom_A": 1.11, "cell_moment_muB": {"r²SCAN+rVV10": 4.88, "HSE06+rVV10": 5.0, "rev-vdW-DF2": 3.77, "RPBE": 4.05}, "work_function_of_the_upper_face_eV": 5.09}, "landing_from_below": {"nearest_neighbours_A": {"S": [2.31, 2.31, 2.31], "Ti": [3.38, 3.38, 3.38]}, "guest_hirshfeld_moment_muB": 0.06, "guest_bader_charge_e": 1.72, "largest_move_of_a_sheet_atom_A": 0.25, "cell_moment_muB": {"r²SCAN+rVV10": 4.99, "HSE06+rVV10": 1.0, "rev-vdW-DF2": 1.86, "RPBE": 4.08}, "about_the_moments": "On so coarse a k-mesh a hybrid can give a sheet with little or no gap a false moment.", "work_function_of_the_upper_face_eV": 5.57}, "lower_minimum_with_an_atom_of_the_sheet_out_of_its_place": {"under_the_deepest_that_counts_eV": 0.2, "from_the_axis_A": 1.96, "nearest_neighbours_A": {"S": [2.31, 2.33, 2.33], "Ti": [3.3, 3.38, 3.41]}, "sheet_bonds_opened": ["S–Ti from 2.42 to 4.36 Å", "S–Ti from 2.48 to 5.72 Å"], "sheet_bonds_made": ["S–Ti from 5.68 to 2.63 Å", "S–Ti from 4.40 to 2.58 Å"]}, "structures": {"about": "Cartesian positions in Å, from r²SCAN+rVV10, of the guest and of 24 of the sheet's atoms about its way.", "cell": [[13.645, 0.0, 0.0], [-6.822, 11.817, 0.0], [0.0, 0.0, 17.0]], "empty": ["Ti -1.99 1.11 -0.25", "S -1.68 -0.97 -1.39", "Ti -3.43 4.00 0.07", "S -1.72 2.87 1.35", "S -3.55 2.06 -1.51", "Ti -0.02 -2.27 -0.25", "S 1.62 -2.92 1.35", "S 0.01 -4.10 -1.51", "Ti 2.00 1.15 -0.21", "S 3.35 0.04 1.37", "S 1.65 -0.95 -1.35", "Ti 0.01 3.92 -0.02", "S 1.71 2.89 1.37", "S 0.00 1.90 -1.35", "S -0.01 5.89 1.42", "S -1.72 4.93 -1.38", "Ti 3.41 -1.94 -0.01", "Ti 5.22 0.99 0.05", "Ti 3.46 4.02 0.05", "S 3.56 2.05 -1.51", "S 1.72 4.94 -1.39", "S -3.34 0.03 1.36", "Ti -3.42 -1.97 0.00", "S -1.64 -2.91 1.36"], "landing_from_above": ["Sc 0.71 1.42 1.61", "Ti -2.01 0.97 -0.24", "S -1.70 -0.95 -1.54", "Ti -3.42 3.95 0.18", "S -1.54 2.66 1.52", "S -3.52 2.06 -1.45", "Ti -0.03 -2.34 -0.47", "S 1.54 -2.88 1.24", "S -0.02 -4.24 -1.58", "Ti 2.44 0.51 -1.01", "S 2.93 0.11 1.18", "S 1.68 -1.42 -1.91", "Ti 0.06 4.20 0.29", "S 1.82 3.42 1.89", "S 0.36 1.63 -0.80", "S 0.01 6.09 1.58", "S -1.64 4.83 -1.21", "Ti 3.34 -2.24 -0.13", "Ti 5.21 1.18 0.05", "Ti 3.47 4.10 0.17", "S 3.68 2.31 -1.57", "S 1.68 4.89 -1.24", "S -3.36 -0.03 1.32", "Ti -3.48 -1.97 -0.17", "S -1.63 -2.81 1.22"], "landing_from_below": ["Sc 0.00 0.01 -2.57", "Ti -2.05 1.19 -0.16", "S -1.74 -1.00 -1.42", "Ti -3.46 4.04 0.05", "S -1.68 2.89 1.34", "S -3.57 2.06 -1.51", "Ti 0.00 -2.37 -0.17", "S 1.66 -2.91 1.34", "S 0.00 -4.12 -1.52", "Ti 2.05 1.19 -0.16", "S 3.34 0.01 1.35", "S 1.74 -1.00 -1.42", "Ti 0.00 4.16 0.04", "S 1.68 2.89 1.34", "S 0.00 2.01 -1.42", "S 0.00 5.94 1.49", "S -1.71 4.95 -1.40", "Ti 3.57 -2.08 0.05", "Ti 5.23 0.97 0.06", "Ti 3.46 4.04 0.05", "S 3.57 2.06 -1.51", "S 1.71 4.96 -1.40", "S -3.34 0.01 1.35", "Ti -3.57 -2.08 0.05", "S -1.66 -2.91 1.34"]}, "run_times": ["relaxation with r²SCAN+rVV10 in our DFT code (3 atoms): 6 s on 8 vCPUs (AMD EPYC).", "starting structures, relaxed by the learned potential PET-MAD-S 1.6 (47 atoms): 35 s on 4 vCPUs (AMD EPYC).", "r²SCAN+rVV10 relaxations in our DFT code, with searches for lower electronic states, 30 runs (47 to 48 atoms): 149 to 957 s each on 16 vCPUs (AMD EPYC, AMD EPYC 9755, Intel Xeon).", "a search for resting places and paths, by the learned potential PET-MAD-S 1.6 (48 atoms): 841 s on 8 vCPUs (Intel Xeon).", "r²SCAN+rVV10 climbing elastic band in our DFT code, with a search for lower electronic states at its top, 8 runs (48 atoms): 513 to 2,549 s each on 16 vCPUs (AMD EPYC, Intel Xeon).", "single points in our DFT code, with searches for lower electronic states, by r²SCAN+rVV10, rev-vdW-DF2, RPBE, 5 runs (1 to 48 atoms): 71 to 1,889 s each on 16 vCPUs (AMD EPYC 9755, Intel Xeon).", "HSE06+rVV10 single point in our DFT code, started from r²SCAN+rVV10's, with searches for lower electronic states, 4 runs (1 to 48 atoms): 14 to 52 s each on one H100.", "single points in our DFT code, with searches for lower electronic states, by r²SCAN+rVV10 (47 atoms): 196 s on 16 vCPUs (Intel Xeon).", "HSE06+rVV10 single point in our DFT code, started from r²SCAN+rVV10's, with searches for lower electronic states (47 atoms): 37 s on one H200.", "r²SCAN+rVV10 relaxation of the solid metal in our DFT code (2 atoms): 19 s on 8 vCPUs (AMD EPYC)."]}